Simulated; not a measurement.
{"formula": "K4PdP2S8", "space_group": "P-1", "property": "refractive index and optical absorption", "method": {"name": "r²SCAN+rVV10 by independent particles, moved to HSE06's gap, without excitons, local fields, phonons or spin–orbit coupling", "program": "dft", "known_error": "In our tests on 54 crystals with direct gaps over 1.2 eV, it missed the refractive index measured below the gap by 3% on average, while Abbe numbers were about a quarter too high, and absorption near the edge was often only half the measured."}, "notes": ["The onsets share the error of HSE06's gap. In our tests on nine compounds of Pd, Pt or Ir without moments, none an oxide, fluoride or chloride, HSE06 missed the measured gap by 0.3 eV on average, either way.", "Coordinates of k are in the reciprocal axes of the conventional cell.", "The remaining notes are on the crystal's structure and ground state.", "The gap in r²SCAN+rVV10 is typically 20 to 30% too narrow, by our tests."], "structure": {"cell": {"a": 6.335, "b": 6.812, "c": 8.939, "alpha": 88.46, "beta": 81.84, "gamma": 84.4}, "sites": [["K", "2i", 0.2486, 0.7848, 0.5289], ["K", "2i", 0.2962, 0.3341, 0.1409], ["Pd", "1a", 0, 0, 0], ["P", "2i", 0.1728, 0.2719, 0.7371], ["S", "2i", 0.1369, 0.8074, 0.1923], ["S", "2i", 0.2177, 0.533, 0.8214], ["S", "2i", 0.2446, 0.2629, 0.5098], ["S", "2i", 0.3289, 0.041, 0.8492]], "relaxed_in": "r²SCAN+rVV10", "starting_structure": "a calculated one from the Materials Project"}, "values": {"refractive_index_at_long_wavelengths": 2.07, "electronic_permittivity": 4.3, "refractive_index_at_589_nm": 2.16, "refractive_index_at_589_nm_by_polarisation": {"at 30° from b": 2.06, "at 22° from a": 2.08, "at 40° from c": 2.34}, "birefringence_at_long_wavelengths": 0.224, "birefringence_at_589_nm": 0.285, "abbe_number": 15, "onset_of_direct_absorption_at_1_per_μm_eV": 2.98, "onset_above_band_gap_eV": 0.15, "onset_of_direct_absorption_at_10_per_μm_eV": 3.93, "direct_absorption_at_589_nm_per_μm": 0, "efficiency_of_an_ideal_solar_cell_0.5_μm_thick_by_direct_absorption_percent": 4.4}, "ground_state": {"method": "r²SCAN+rVV10", "program": "dft", "energy_above_hull_meV_per_atom": 0, "magnetic_order": "none"}, "notes_on_the_results": {"notes": ["Every transition is moved up by 0.92 eV, which makes the least direct gap 2.82 eV, as in HSE06. That is also its band gap.", "The transition across r²SCAN+rVV10's least direct gap, at the zone-boundary point k = (0.5, 0, 0), is forbidden or nearly so: its Kane energy 2|p|²/m is under 0.01 eV. The first transition at that point whose mean Kane energy is 1 eV or more lies 1.41 eV higher.", "Some polarisation reaches 1 per μm at 2.93 eV, and at 3.47 eV all of them do, a spread of 0.53 eV. The first polarisation lies nearly perpendicular to the bc plane and the last at 45° from c, 58° apart. In between, the strongest absorption falls back to 1.1 per μm, at 3.34 eV.", "Up to 10 eV, the mean ε₂, smoothed, has peaks of 4.5 at 4.2 eV, 4.3 at 6.5 eV, 5.6 at 7.8 eV and 5.8 at 9.4 eV.", "Sunlight (AM1.5G) offers 2.9 mA/cm² above the band gap of 2.82 eV, of which a film 500 nm thick on a mirror, with no reflection at its front, absorbs 1.9. With only the radiative loss of a perfect absorber with that gap, a film's efficiency would be 4.4%."]}, "run_times": {"this_property": ["HSE06 single point with band energies (15 atoms, 30 k-points, bands at 7 k-points): 27 s on 16 vCPUs (AMD EPYC).", "r²SCAN+rVV10 single point with independent-particle optics, 2 runs (15 atoms, 48 k-points): 16 s (1 k-point for the optics, 32 empty bands) and 4.1 min (75 empty bands) on 16 vCPUs (AMD EPYC).", "Together these used 77 vCPU-minutes."]}}